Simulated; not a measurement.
{"formula": "CdSO4", "space_group": "Pmn2_1", "property": "relaxed structure and ground state", "method": {"name": "LAK", "program": "VASP 6.6.1", "in_general": "The crystal is relaxed with density functional theory in VASP, a plane-wave PAW code, using LAK, a meta-GGA functional, with spin. DFT starts from a learned potential's guess (PET-MAD or PET-OMat) where that lies near the starting structure, and from the starting structure too where the guess goes far. A few collinear magnetic orders are tried wherever a moment survives, and the relaxation keeps the starting symmetry unless such an order lowers it. All this is at 0 K, for perfectly ordered crystals, without zero-point energy, spin–orbit coupling, a Hubbard U or long-range dispersion forces. VASP gives the energies, forces and stresses, and our own optimiser moves the atoms and the cell, with the stress corrected for the finite cutoff.", "caveats": ["This is the usual orthorhombic CdSO₄. We have no sound structure of the trigonal form that has also been reported."]}, "structure": {"cell": {"a": 6.648, "b": 4.719, "c": 4.746}, "sites": [["Cd", "2a", 0, 0.1454, 0], ["S", "2a", 0, 0.6643, 0.4845], ["O", "2a", 0, 0.357, 0.4281], ["O", "2a", 0, 0.7007, 0.7942], ["O", "4b", 0.1777, 0.8031, 0.3538]], "relaxed_in": "LAK", "starting_structure": "a measured one from the Crystallography Open Database", "before_relaxation": {"space_group": "Pmn2_1", "cell": {"a": 6.558, "b": 4.698, "c": 4.719}, "sites": [["Cd", "2a", 0, 0.1416, 0], ["S", "2a", 0, 0.6657, 0.4806], ["O", "2a", 0, 0.36, 0.4203], ["O", "2a", 0, 0.7009, 0.7921], ["O", "4b", 0.1798, 0.8052, 0.3513]]}}, "values": {"volume_Å3_per_atom": 12.41, "density_g_per_cm3": 4.65, "formation_energy_eV_per_atom": -1.619, "band_gap_eV": 3.89, "least_direct_gap_eV": 4.23, "magnetic_order": "none"}, "measured": ["Measured at an unlisted temperature: a = 6.558 Å, b = 4.698 Å and c = 4.719 Å (Zeitschrift für Kristallographie 153, 121, 1980; COD 8103529). The relaxed volume is 2.4% larger. In the measured cell, the relaxed fractional coordinates put every atom within 0.03 Å of its measured place."], "notes_on_the_results": {"notes": ["Relaxed CdSO₄: space group Pmn2_1, 12 atoms in the primitive cell, 12.41 Å³ per atom, 4.65 g/cm³", "Neighbours: Cd has 8 O (4 at 2.26 to 2.31 and 4 at 2.61 to 2.89 Å). S has 4 O (1 at 1.47, 1 at 1.48 and 2 at 1.49 Å). O1 has 1 S at 1.47 Å and 2 Cd at 2.26 and 2.89 Å. O2 has 1 S at 1.48 Å and 2 Cd at 2.31 and 2.80 Å. O3 has 1 S at 1.49 Å and 2 Cd at 2.27 and 2.61 Å. The shortest Cd–S distance is 3.23 Å.", "Formation energy: −1.619 eV per atom, from hcp Cd (space group P6_3/mmc), orthorhombic S₈ (space group Fddd) and O₂ molecules.", "Magnetism: no moments survive from a start with parallel spins.", "Band gap (LAK): 3.89 eV, indirect, from the zone-boundary point k = (0, 0.5, 0) to Γ. The least direct gap is 4.23 eV, at Γ. Here k is in the reciprocal axes of the conventional cell."]}, "run_times": {"this_calculation": ["VASP, LAK single point, 2 runs (12 atoms): 95 s (36 k-points, spin-polarised, light settings) and 97 s (150 k-points) on 4 vCPUs (Intel Xeon).", "The learned potential PET-OMat, finite-difference Hessian to precondition DFT's relaxation (12 atoms): 10 s on 4 vCPUs (Intel Xeon).", "VASP, LAK relaxation (12 atoms, 36 k-points, 5 steps): 4.3 min on 4 vCPUs (Intel Xeon).", "VASP, LAK single point with band energies (12 atoms, 72 k-points, bands at 121 k-points): 5.5 min on 4 vCPUs (Intel Xeon).", "Together these used 52 vCPU-minutes."]}}